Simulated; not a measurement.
{"material": "amorphous SiO₂/largely crystalline HfO₂ with an oxide layer of 75% Ta and 25% Pm", "family": "dipole layers between amorphous silica and largely crystalline hafnia", "design": {"dopant": "Pm", "codopant": "Ta", "share": 75}, "added_cations_1e14_per_cm2": {"Pm": 1.81, "Ta": 5.44}, "method": "Learned potentials made this structure. NEP89 quenched the two films, and PET-MAD relaxed them, and then, with every mass set to 25 u, melted the middle of the stack at 5000 K, held it at 3200 K for 4.5 ps, cooled it to 1400 K in 9 ps and then to 100 K, and relaxed it. r²SCAN in our DFT code at 500 eV (PAW, Γ point, dipole correction) then relaxed it for up to 12 steps, towards 0.12 eV/Å. Atoms tagged 0 stayed where the potentials put them, and those tagged 2 moved as one body. The undoped stacks' and crystalline oxides' values were calculated beforehand in our DFT code, with the same PAW files. A threshold shift is the vacuum step of a blank, which is the same stack with a layer of HfO₂, less this stack's. The learned potential is poor for open 4f shells, so it melted La in place of Pm, and only the DFT relaxation tells the two apart. There Pm is trivalent, with its 4f electrons held in the core, so their levels are left out of the gap.", "check_against_measurements": "This method missed its check: for six elements, differences between mean shifts were 0.32 V off, where 0.25 was allowed and predicting no change gives 0.44. That supports a large change's direction, and not its size. The other quantities are unchecked. No measured shift was compared for Pm.", "limits": "There is no silicon channel, gate metal or fixed charge, and the layer was put at the interface by hand. The potentials have no explicit long-range electrostatics. PET-MAD's energies favour large dipoles more than r²SCAN's do, so it probably exaggerates differences between layers. The slab's free faces can set its gap. The melt's height is fixed by an assumed volume for each oxide, which the added thickness mostly repeats.", "note": "This is one small glass. Its step scatters from glass to glass by 0.6 to 1.2 V, depending on the layer, so only the mean of many is a prediction. A state's shares are as our DFT code divides it among the atoms, and another division would give other shares.", "caution": "Some of these results are doubtful; see the notes after them.", "zero_of_the_shifts": "The blank only adds HfO₂ to HfO₂, which should shift nothing, yet its vacuum step lies 0.26 ± 0.05 V from that of the stack with no layer, for an unknown cause. So the zero of these shifts is unsure by about that much, and those from the blank were mostly more negative than the measured ones. This layer's mean shift is negative from the blank and positive from the stack with no layer, so the calculation doesn't show which way it moves a threshold.", "threshold_shift_of_all_cells_V": {"mean": -0.23, "standard_error": 0.068, "cells": 128, "mean_from_the_stack_with_no_layer": 0.035}, "r2SCAN": {"vacuum_step_hafnia_less_silica_eV": -1.818, "slab_gap_eV": 3.622, "highest_filled_state_shares": {"O": 0.95, "Si": 0.04, "Hf": 0.0, "Ta": 0.01, "Pm": 0.0}, "lowest_empty_state_shares": {"O": 0.35, "Si": 0.0, "Hf": 0.05, "Ta": 0.59, "Pm": 0.0}, "threshold_shift_V": 0.259, "largest_force_left_eV_per_angstrom": 0.133, "dopants": {"Pm": {"effective_coordination_number": 5.49, "oxygen_bond_angstrom": 2.394, "share_of_its_oxygens_on_Si": 0.25, "share_of_its_oxygens_on_Hf": 0.5}, "Ta": {"effective_coordination_number": 4.79, "oxygen_bond_angstrom": 1.92, "share_of_its_oxygens_on_Si": 0.31, "share_of_its_oxygens_on_Hf": 0.42}}, "Si_O_Si_bridges": 43, "oxygens_on_one_Si": 10, "O_O_bonds": 0}, "structure_from_the_learned_potentials": {"cell_angstrom": [10.5, 10.5, 30.0], "elements": "O O Si O O O O Si Si O O Si O O O Si O O Si Si Si O O Si O O O Si O O Si Si O O O O O Si Si O O O Si Si O O Si O O Si O O O O O O O O O Si O Si Si O O O O Si Si O O Si O Hf O Hf O Hf Hf O O Hf Hf O O O O Hf O O O O O O O Hf O Hf O Hf O Hf O O Hf O O Hf O O O Hf O Hf O O O O O Hf O O O Hf O O O O Hf Hf O Hf Hf Hf O O O Hf O O O O O Hf Ta O O O Ta O O Pm O Pm O O O O O Ta O Ta O O Ta O O O Ta O", "tags": "01110100010100111001001000001100110001001010111011101010000110101111011111221112112122221122211211111212211122222222111112111212122112122221122211111111111111111111111111", "positions_angstrom": [[2.293, 9.936, 7.423], [7.622, 0.542, 10.435], [6.063, 7.711, 13.926], [3.661, 5.7, 11.23], [10.026, 10.475, 7.628], [9.008, 8.672, 10.813], [7.614, 9.796, 6.319], [3.198, 8.731, 6.829], [0.568, 2.601, 8.896], [5.613, 2.188, 12.711], [9.346, 1.275, 5.531], [4.402, 1.815, 11.64], [1.461, 1.271, 8.904], [9.196, 4.045, 5.663], [10.371, 4.704, 12.202], [7.08, 5.632, 9.86], [6.841, 8.585, 12.747], [6.15, 9.936, 8.475], [1.002, 10.329, 8.322], [10.176, 4.918, 10.673], [3.392, 6.002, 7.705], [3.493, 7.612, 7.981], [1.676, 1.751, 14.776], [0.441, 7.893, 6.028], [5.853, 1.203, 6.513], [0.282, 7.858, 7.67], [1.754, 5.787, 7.771], [6.083, 5.442, 6.97], [7.133, 6.935, 10.822], [4.984, 0.564, 10.756], [0.398, 6.431, 8.48], [9.341, 2.633, 6.452], [8.536, 4.906, 10.105], [3.931, 3.065, 10.75], [2.081, 8.043, 5.756], [0.166, 2.857, 7.354], [4.703, 9.292, 6.347], [4.313, 4.562, 10.245], [6.062, 10.117, 6.858], [10.09, 9.16, 5.447], [3.217, 4.653, 13.621], [6.029, 2.026, 8.974], [1.634, 8.464, 13.46], [9.2, 10.286, 6.223], [0.813, 9.41, 9.634], [0.759, 3.972, 9.718], [2.841, 0.847, 14.025], [9.614, 5.577, 7.885], [10.082, 0.328, 11.545], [3.641, 5.989, 12.842], [9.655, 2.11, 9.705], [6.267, 6.156, 8.413], [0.974, 8.665, 12.028], [4.55, 5.86, 6.504], [3.142, 1.374, 12.54], [10.116, 6.56, 5.516], [7.469, 5.895, 6.197], [5.995, 3.833, 6.974], [8.076, 2.392, 7.432], [6.2, 0.57, 9.665], [2.526, 7.106, 13.386], [9.087, 5.544, 6.308], [8.977, 1.322, 10.903], [3.85, 4.76, 8.674], [2.456, 9.771, 13.936], [7.418, 3.937, 14.243], [5.933, 4.622, 10.412], [10.474, 9.352, 10.994], [6.465, 2.39, 7.456], [8.485, 2.16, 12.245], [0.236, 6.403, 10.065], [8.0, 7.876, 11.792], [6.316, 4.498, 20.765], [8.034, 0.607, 20.356], [4.603, 0.414, 22.543], [8.095, 1.676, 24.122], [6.489, 9.727, 20.782], [1.106, 5.933, 20.457], [2.821, 3.244, 19.149], [6.341, 2.827, 24.551], [2.404, 3.272, 16.98], [6.359, 8.393, 18.917], [9.841, 4.262, 23.02], [8.248, 9.81, 18.678], [4.602, 5.664, 22.538], [9.848, 0.386, 24.497], [1.091, 0.419, 22.539], [4.597, 6.924, 24.12], [9.814, 4.534, 20.834], [9.868, 7.051, 20.8], [9.85, 8.077, 24.549], [8.098, 8.392, 22.736], [4.6, 8.391, 22.731], [6.148, 10.092, 17.059], [8.605, 9.148, 15.963], [4.596, 1.676, 24.122], [10.008, 0.779, 16.788], [4.52, 5.951, 20.522], [4.605, 9.656, 19.09], [6.284, 3.231, 19.056], [2.785, 9.796, 20.849], [1.092, 1.677, 24.121], [10.082, 3.444, 16.964], [1.092, 3.143, 22.73], [1.094, 6.927, 24.116], [4.42, 7.134, 18.803], [6.27, 7.126, 17.221], [9.951, 3.355, 19.008], [6.351, 0.386, 24.494], [4.594, 3.138, 22.728], [2.844, 5.634, 24.482], [9.848, 9.514, 23.023], [8.09, 5.67, 22.539], [2.843, 4.257, 23.017], [8.092, 3.142, 22.732], [1.086, 5.667, 22.536], [6.409, 1.798, 20.565], [2.877, 4.517, 20.887], [6.315, 7.03, 20.463], [9.907, 8.428, 19.332], [2.822, 7.102, 20.673], [2.845, 8.074, 24.548], [7.736, 1.818, 18.266], [4.594, 0.655, 20.405], [1.04, 7.281, 18.852], [6.345, 5.634, 24.495], [1.128, 4.516, 19.027], [6.345, 8.076, 24.553], [2.772, 8.543, 19.086], [6.35, 9.509, 23.025], [8.103, 0.419, 22.541], [1.073, 0.633, 20.415], [8.114, 5.879, 20.405], [6.343, 4.261, 23.022], [9.793, 9.775, 20.882], [9.842, 2.828, 24.549], [2.845, 0.385, 24.49], [8.096, 6.924, 24.124], [2.844, 2.826, 24.547], [8.26, 7.298, 18.892], [8.147, 4.446, 18.86], [1.097, 8.394, 22.726], [9.841, 5.635, 24.492], [2.848, 9.51, 23.023], [7.244, 2.29, 13.614], [9.841, 6.213, 15.679], [4.585, 2.107, 18.857], [9.727, 1.781, 20.34], [8.197, 0.332, 16.844], [3.528, 5.874, 16.157], [2.807, 1.793, 20.604], [8.186, 4.734, 16.327], [5.092, 6.601, 13.272], [1.692, 4.838, 15.15], [1.034, 9.762, 18.949], [4.201, 0.796, 14.931], [4.418, 4.666, 18.901], [9.034, 7.343, 12.943], [1.129, 1.966, 18.754], [1.356, 1.683, 16.724], [2.701, 0.516, 16.981], [4.904, 5.849, 17.319], [6.026, 4.276, 17.118], [7.605, 1.265, 15.199], [4.474, 9.849, 16.204], [0.459, 8.328, 14.56], [5.171, 8.717, 14.851], [3.366, 8.621, 17.031], [9.165, 7.689, 14.811], [7.264, 7.004, 14.792]]}, "structure_after_r2SCAN": {"cell_angstrom": [10.5, 10.5, 30.0], "elements": "O O Si O O O O Si Si O O Si O O O Si O O Si Si Si O O Si O O O Si O O Si Si O O O O O Si Si O O O Si Si O O Si O O Si O O O O O O O O O Si O Si Si O O O O Si Si O O Si O Hf O Hf O Hf Hf O O Hf Hf O O O O Hf O O O O O O O Hf O Hf O Hf O Hf O O Hf O O Hf O O O Hf O Hf O O O O O Hf O O O Hf O O O O Hf Hf O Hf Hf Hf O O O Hf O O O O O Hf Ta O O O Ta O O Pm O Pm O O O O O Ta O Ta O O Ta O O O Ta O", "tags": "01110100010100111001001000001100110001001010111011101010000110101111011111221112112122221122211211111212211122222222111112111212122112122221122211111111111111111111111111", "positions_angstrom": [[2.293, 9.936, 7.423], [7.565, 0.55, 10.457], [5.884, 7.628, 13.79], [3.655, 5.682, 11.097], [10.026, 10.475, 7.628], [8.867, 8.685, 10.688], [7.614, 9.796, 6.319], [3.198, 8.731, 6.829], [0.568, 2.601, 8.896], [5.443, 2.155, 12.566], [9.346, 1.275, 5.531], [4.268, 1.735, 11.499], [1.461, 1.271, 8.904], [9.196, 4.045, 5.663], [10.499, 4.692, 12.237], [7.055, 5.585, 9.846], [6.698, 8.528, 12.638], [6.15, 9.936, 8.475], [1.002, 10.329, 8.322], [10.191, 4.919, 10.692], [3.392, 6.002, 7.705], [3.493, 7.612, 7.981], [1.296, 1.457, 14.303], [0.441, 7.893, 6.028], [5.853, 1.203, 6.513], [0.282, 7.858, 7.67], [1.754, 5.787, 7.771], [6.083, 5.442, 6.97], [6.992, 6.92, 10.729], [4.894, 0.496, 10.644], [0.398, 6.431, 8.48], [9.341, 2.633, 6.452], [8.547, 4.921, 10.197], [3.841, 3.009, 10.625], [2.081, 8.043, 5.756], [0.166, 2.857, 7.354], [4.703, 9.292, 6.347], [4.314, 4.499, 10.202], [6.062, 10.117, 6.858], [10.09, 9.16, 5.447], [3.071, 4.415, 13.298], [6.029, 2.026, 8.974], [1.501, 8.259, 13.325], [9.2, 10.286, 6.223], [0.775, 9.416, 9.624], [0.744, 3.952, 9.758], [2.638, 0.652, 13.774], [9.614, 5.577, 7.885], [10.002, 0.278, 11.541], [3.526, 5.829, 12.717], [9.649, 2.087, 9.697], [6.267, 6.156, 8.413], [0.78, 8.51, 11.934], [4.55, 5.86, 6.504], [2.989, 1.211, 12.314], [10.116, 6.56, 5.516], [7.469, 5.895, 6.197], [5.995, 3.833, 6.974], [8.076, 2.392, 7.432], [6.17, 0.564, 9.647], [2.338, 6.882, 13.194], [9.087, 5.544, 6.308], [8.939, 1.319, 10.894], [3.85, 4.76, 8.674], [2.394, 9.545, 13.712], [7.182, 3.822, 14.195], [5.94, 4.523, 10.368], [10.354, 9.316, 10.928], [6.465, 2.39, 7.456], [8.446, 2.207, 12.192], [0.238, 6.386, 10.07], [7.862, 7.87, 11.664], [5.687, 4.123, 20.237], [7.463, 0.264, 19.852], [4.014, 0.02, 21.978], [7.506, 1.282, 23.557], [5.797, 9.355, 20.164], [0.526, 5.563, 19.894], [2.223, 2.902, 18.617], [5.752, 2.433, 23.986], [1.794, 2.941, 16.488], [5.875, 8.023, 18.307], [9.252, 3.867, 22.454], [7.75, 9.438, 18.282], [4.014, 5.27, 21.972], [9.259, -0.009, 23.931], [0.503, 0.025, 21.973], [4.008, 6.529, 23.554], [9.217, 4.158, 20.298], [9.276, 6.686, 20.217], [9.262, 7.682, 23.984], [7.51, 7.998, 22.17], [4.011, 7.996, 22.165], [5.848, 9.68, 16.686], [8.445, 8.823, 15.821], [4.007, 1.282, 23.557], [9.515, 0.611, 16.345], [3.954, 5.616, 19.972], [3.996, 9.445, 18.228], [5.704, 2.893, 18.527], [2.298, 9.396, 20.23], [0.504, 1.282, 23.555], [9.283, 3.322, 16.522], [0.503, 2.749, 22.164], [0.505, 6.533, 23.55], [3.897, 6.84, 18.288], [5.667, 6.73, 16.656], [9.33, 2.981, 18.444], [5.763, -0.008, 23.928], [4.006, 2.744, 22.162], [2.256, 5.24, 23.916], [9.259, 9.119, 22.457], [7.502, 5.275, 21.973], [2.255, 3.863, 22.451], [7.504, 2.748, 22.166], [0.498, 5.273, 21.97], [5.81, 1.43, 20.03], [2.3, 4.155, 20.345], [5.796, 6.662, 19.891], [9.35, 8.07, 18.757], [2.233, 6.73, 20.087], [2.256, 7.68, 23.982], [7.254, 1.456, 17.866], [4.013, 0.284, 19.796], [0.474, 6.91, 18.273], [5.757, 5.24, 23.93], [0.526, 4.144, 18.515], [5.756, 7.682, 23.987], [2.18, 8.154, 18.458], [5.762, 9.115, 22.459], [7.514, 0.024, 21.975], [0.488, 0.266, 19.856], [7.548, 5.525, 19.877], [5.755, 3.867, 22.456], [9.253, 9.372, 20.356], [9.254, 2.434, 23.984], [2.256, -0.01, 23.924], [7.508, 6.53, 23.558], [2.255, 2.431, 23.982], [7.727, 6.872, 18.22], [7.508, 4.109, 18.396], [0.509, 7.999, 22.16], [9.253, 5.241, 23.926], [2.26, 9.115, 22.457], [7.067, 2.224, 13.454], [9.621, 5.89, 15.288], [4.011, 1.778, 18.304], [9.165, 1.379, 19.843], [7.717, 0.017, 16.456], [2.804, 5.472, 15.742], [2.232, 1.409, 20.049], [7.628, 4.926, 16.136], [4.957, 6.418, 13.231], [1.154, 4.459, 14.33], [0.45, 9.4, 18.395], [3.881, 0.682, 14.826], [3.804, 4.342, 18.366], [8.919, 7.216, 12.71], [0.538, 1.63, 18.236], [0.858, 1.321, 16.221], [2.146, 0.12, 16.574], [4.257, 5.466, 16.781], [5.478, 3.965, 16.616], [7.19, 0.924, 14.835], [3.979, 9.594, 15.998], [0.348, 8.171, 14.451], [4.892, 8.615, 14.595], [2.807, 8.216, 16.425], [9.069, 7.472, 14.58], [7.127, 6.902, 14.581]]}, "notes_on_the_results": {"known_limit": "Where our DFT code holds a lanthanide's 4f shell in the core, it uses pslibrary's PAW files with an added f projector. That projector was set by agreement with VASP, so a repeat in VASP isn't wholly independent. "}, "run_times": ["melt and quench of 2 cells with the learned potential PET-MAD, 64 runs (170 atoms): 2,063 to 6,745 s each on 4 vCPUs (AMD EPYC, Intel Xeon).", "r²SCAN relaxation in our DFT code, 128 runs (170 atoms): 132 to 729 s each on 16 vCPUs (AMD EPYC, Intel Xeon).", "HSE06 single point in our DFT code, 4 runs (170 atoms): 686 to 1,830 s each on 16 vCPUs (AMD EPYC, Intel Xeon)."]}